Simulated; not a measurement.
{"formula": "Ca3WO6", "space_group": "P2_1/c", "property": "point defect", "of": {"defect": "N on O's site", "site": ["O", "4e", 0.2609, 0.7251, 0.4279]}, "method": {"name": "r²SCAN supercell at one k-point, searched from several starting structures in PBEsol, corrected for its size, and set against HSE06's band edges, with the energies of the states that are stable or nearly so from a larger supercell of 200 atoms", "program": "VASP 6.6.1, with our DFT code for the band edges and the permittivity, and pydefect 0.10.1 for the correction", "known_error": "Twenty-four acceptors' levels were 0.26 eV from measured ones on average, and mostly too deep; formation energies were 0.5 eV off for Schottky and Frenkel pairs, nearly all in halides, and a like calculation of neutral oxygen vacancies was 0.8 eV off; those tests had no larger supercell, with which 21 acceptors' error fell from 0.22 to 0.16 eV."}, "notes": ["The remaining notes are on the crystal's structure and ground state.", "A real form can lie above another if it is made at high pressure or temperature. DFT can also misrank two forms, as r²SCAN puts rutile above anatase, and hcp Co above bcc.", "In a wide-gap oxide of Ti, V, Nb, Ta, Mo or W, the gap in r²SCAN is typically 0 to 15% below the measured edge of absorption, by our tests."], "caution": "Some of these results are doubtful; see the notes after them.", "structure": {"cell": {"a": 5.527, "b": 5.814, "c": 9.693, "beta": 124.47}, "sites": [["Ca", "2a", 0, 0, 0], ["Ca", "4e", 0.2265, 0.0586, 0.7431], ["W", "2d", 0.5, 0, 0.5], ["O", "4e", 0.1658, 0.1755, 0.4496], ["O", "4e", 0.2609, 0.7251, 0.4279], ["O", "4e", 0.3912, 0.0545, 0.2753]], "relaxed_in": "r²SCAN", "starting_structure": "a measured one from the Crystallography Open Database"}, "values": {"host_band_gap_eV": 4.68, "stable_charges": null, "transition_levels": [{"charges": "+3/+2", "above_valence_band_eV": 1.78, "below_conduction_band_eV": 2.9}, {"charges": "+2/+1", "above_valence_band_eV": null, "below_conduction_band_eV": null}, {"charges": "+1/-1", "above_valence_band_eV": null, "below_conduction_band_eV": null}], "formation_energy_with_fermi_level_at_valence_band_top_eV": {"+3": -3.29, "+2": -1.5, "+1": null, "0": 2.44, "-1": 4.34}, "formation_energy_with_fermi_level_in_mid_gap_eV": null, "growth_for_these_energies": {"favours_the_defect": "most", "chemical_potentials_from_elements_at_0_K_eV": {"N": -1.03, "O": -3.76}, "in_equilibrium_with": ["N₂ gas at 1000 K and 1 bar", "elemental W", "solid CaO from the Materials Project"]}, "unpaired_electrons": {"+3": 2, "+2": 1, "+1": 0, "-1": 0}, "capture_of_a_carrier": {"charge_before": 0, "captures": "electron", "zero_phonon_line_eV": 2.78, "relaxation_energy_eV": 1.55, "mean_phonon_energy_meV": 52, "huang_rhys_factor": 29.7, "classical_barrier_to_nonradiative_capture_eV": 0.25, "emission_peak_if_radiative_eV": 1.23, "emission_width_at_300_K_eV": 0.76}}, "ground_state": {"method": "r²SCAN", "program": "our DFT code", "energy_above_hull_meV_per_atom": 8, "magnetic_order": "none"}, "notes_on_the_results": {"notes": ["Charges from +3 to −1 were calculated, in a supercell of 80 atoms whose images lie 11.1 Å apart. There, at one mean-value k-point, away from Γ, VASP relaxed 115 defect structures with PBEsol, and then, with r²SCAN, the best at each charge that the defect held. A relaxation stops, often at its first step in the second functional, once it is predicted to gain under 4 meV more in the first or 8 meV in the second, and that gain is counted. One that runs out of steps may have up to 50 meV left. The size correction (after Kumagai and Oba) uses a static permittivity of 19 to 33 by axis. Each of three sites of O had its own search through the charges. The numbers here are for the site O2, on which the defect costs least in r²SCAN, to within 0.05 eV, at a charge of +2.", "Aligned by the mean electrostatic potential, HSE06's valence-band top lies 0.73 eV below r²SCAN's, and its conduction-band bottom 0.42 eV above r²SCAN's, whose gap is 3.53 eV with the supercell's settings. These values leave out spin–orbit coupling, which narrows the ground state's gap by 0.07 eV. Unless it is said below, a deep level stays put while those edges move, so its depth changes by that edge's shift.", "With r²SCAN, VASP also relaxed the states that are stable or nearly so in a larger supercell, of 200 atoms whose images lie 14.8 Å apart, and corrected them likewise. That changed their energies by +0.11 eV at +3, +0.11 eV at +2, +0.03 eV at +1, 0.00 eV at 0 and −0.02 eV at −1. The results include those changes, while the structures, the relaxation that follows a capture and any other state's energy are the first cell's. Counting from the valence-band top, the first cell alone gave (+3/+2) at 1.78 eV; (+2/−1) at 1.99 eV. Not all of that is settled.", "At a charge of −1, it has 1 W at 1.79 Å and 2 Ca at 2.35 to 2.39 Å, where O had 1 W at 1.94 Å and 2 Ca at 2.33 to 2.36 Å. At a charge of +2, with one unpaired electron and 84% of the atoms' spin on one N and one O, it has 1 O at 1.38 Å and 1 Ca at 2.37 Å, where O had 1 W at 1.94 Å and 2 Ca at 2.33 to 2.36 Å (of which 1 Ca is now 2.54 Å away and 1 W is now 2.21 Å away), and lies 0.5 Å off the site, and one O atom has moved 1.3 Å towards the defect's site. At a charge of +3, with two unpaired electrons and 88% of the atoms' spin on one N and one O, it has 1 O at 1.28 Å and 1 Ca at 2.47 Å, where O had 1 W at 1.94 Å and 2 Ca at 2.33 to 2.36 Å (of which 1 Ca is now 2.56 Å away and 1 W is now 2.44 Å away), and lies 0.5 Å off the site, and one O atom has moved 1.3 Å towards the defect's site.", "At a charge of +1 it or the atoms near it can rearrange, but the best such structure that was found misses being stable by 0.12 eV where it comes nearest: it has 1 O at 1.53 Å, 1 W at 1.93 Å and 1 Ca at 2.45 Å, where O had 1 W at 1.94 Å and 2 Ca at 2.33 to 2.36 Å (of which 1 Ca is now 2.94 Å away), and lies 0.7 Å off the site.", "At a charge of 0 the defect can capture an electron from the conduction-band bottom, which frees 2.78 eV. The atoms then move, by 3.7 amu^½ Å in mass-weighted distance, and give 1.55 eV to phonons, so the emission peaks at 1.23 eV. Of that relaxation, 0.36 eV is the correction for the cell's size, mostly for the ions' polarisation beyond it. The motion and its forces are only those within the cell. By the forces that set off that motion, the phonons' mean energy is 52 meV, and so the Huang–Rhys factor is 30. That makes the band 0.67 eV wide at half its height in the cold, and 0.76 eV at 300 K. The two states' parabolas cross 0.25 eV up, which is the classical barrier to capture without light. Any error in HSE06's gap passes into these energies. This capture is at the level (0/−1), 1.90 eV above the valence-band top and 2.78 eV below the conduction-band bottom. That isn't among the levels above, since the state at a charge of 0 misses being stable by 0.05 eV where it comes nearest. In that state, with one unpaired electron and 62% of the atoms' spin on one N, it has 1 W at 1.96 Å and 2 Ca at 2.41 to 2.45 Å, where O had 1 W at 1.94 Å and 2 Ca at 2.33 to 2.36 Å. Stiff modes rule the phonons' mean energy, so the Huang–Rhys factor is a lower bound. The electron is taken from its band's edge, though by this method it first traps itself in this crystal, by 0.46 eV, which would lower the zero-phonon line by as much. In our tests in GaN, this method's emission peaks were 0.15 to 0.9 eV too low.", "At a charge of +3 at least one starting structure didn't settle, or rearranged the whole cell, and is left out.", "The levels on the other sites are only for information, and are from r²SCAN's energies in the first supercell, counted from HSE06's valence-band top. On O1 it costs 0.05 eV more in mid-gap, and has (+3/+2) at 1.68 eV; (+2/+1) at 1.93 eV; (+1/−1) at 1.94 eV. On O3 it costs 0.11 eV more in mid-gap, and has (+3/+2) at 1.83 eV; (+2/+1) at 1.84 eV; (+1/0) at 1.88 eV; (0/−1) at 1.98 eV.", "The closed shell at a charge of +1 came out unstable beside a stable open one, from whose structure it wasn't started. So a lower form or spin of it may have been missed, and its energy and levels aren't settled. That charge may be the lowest in mid-gap, so the energy there isn't settled.", "These numbers aren't settled, and are only for information. The charges that came out stable are +3, +2 and −1. With the Fermi level at the valence-band top, the formation energy came out at 0.57 eV at a charge of +1. Counted from the valence-band top, the runs put the level (+2/−1) at 1.95 eV. In mid-gap the formation energy came out at 2.01 eV.", "N₂ and O₂ are taken as no richer than at 1000 K and 1 bar, and all else is at 0 K. With the Fermi level less than 1.09 eV above the valence-band top, or less than 0.33 eV below the conduction-band bottom, its energy is below zero, so it would form until it had pushed the Fermi level back.", "No charge more positive than +3 was calculated, though it may reach one, so a level may be missing, and the formation energy too high. Each charge's spin was chosen at a k-point that splits degenerate levels, and in PBEsol unless another came close there, so a higher one may be the true one. Only the nearest neighbours are listed, so longer bonds may be left out. An element's sites are numbered in the order in which the structure lists them. In such a compound of W, HSE06's gap may be too wide as well as too narrow, and the levels' depths err with it. The edges' error also passes into the formation energies of charged states, and of those with a shallow or localised carrier.", "The remaining notes are on the crystal's structure and ground state.", "The crystal lies 8 meV per atom above another structure of this formula, one from the Materials Project in space group R-3."]}, "run_times": {"this_property": ["Our DFT code, r²SCAN single point (20 atoms, 36 k-points): 11 s on 4 vCPUs (Intel Xeon Platinum 8488C).", "Our DFT code, HSE06 single point with band energies (20 atoms, 24 k-points, bands at 6 k-points): 92 s on 16 vCPUs (Intel Xeon).", "Our DFT code, r²SCAN single point with band energies (20 atoms, 72 k-points, bands at 4 k-points): 17 s on 4 vCPUs (Intel Xeon).", "Our DFT code, r²SCAN DFPT Γ-point phonons, permittivity and Born charges with their ground state (20 atoms, 36 k-points, further k-points of its own for the field's response): 55 s on 16 vCPUs (AMD EPYC).", "pydefect, finite-size charge corrections, 123 runs: 1 to 5 s each on 4 vCPUs, summing to 4.5 min.", "Its runs, timed or not, include those on the perfect crystal, and any on an element, but not those behind its hull of competing phases."]}}